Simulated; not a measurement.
{"formula": "Ca2Pt2In3Sn", "space_group": "Cm", "property": "orbital make-up of the electronic states", "method": {"name": "r²SCAN, with Löwdin's projections of the states", "program": "our DFT code", "known_error": "In our tests on 61 crystals, our DFT code and VASP agreed within 0.05 eV on a centre and 1 point on a share nine times in ten, but another choice of orbitals often changes a share by 10 to 60% of itself, and typically moves a centre by 0.1 eV, or by 0.3 for an early metal's d and 0.7 for a metal's p."}, "notes": ["Our DFT code projects the states on free atoms' orbitals, made orthogonal by Löwdin's method, and our own script averages over energy, so counts and shares are approximate.", "A shell's centre is the mean energy of the middle 80% of its filled states, over all its element's atoms, and its marks are the means around their 10% and 90% points. Its count includes its share of the bonds, so a formally empty shell has one too.", "Energies are from the Fermi level, and states are counted down to −12 eV, or −17 for In 5s, In 5p, Sn 5s and Sn 5p. A shell may have gaps between its marks, so its centre is a mean and needn't be a level. Weight in a distant band can pull a mark far out, and the centre too.", "Densities of states are of both spins, and are converged to about 5%, except beside narrow peaks and in dips. Those at the Fermi level are averaged over about 0.1 eV, so beside a steep edge they take in its tail.", "The rest of the states lies in shells that aren't named, such as most elements' outer s, or in no orbital, as between the atoms. Most metals' empty p shells aren't projected on, so their neighbours' counts and shares take in part of that weight.", "The empty d shell of Ca is projected on for the shares, and not for the counts.", "The d shell of Ca is wide enough to take in part of the neighbours' states, so its weight at the Fermi level can be too high.", "These states are calculated without spin–orbit coupling, which would split In 5p, Pt 5d and Sn 5p."], "values": {"filled_shells": {"Pt 5d": {"electrons_per_atom": 9.1, "centre_eV": -3.43, "lower_mark_eV": -4.7, "upper_mark_eV": -2.1}, "In 5s": {"electrons_per_atom": 1.2, "centre_eV": -5.82, "lower_mark_eV": -8.5, "upper_mark_eV": -1.7}, "In 5p": {"electrons_per_atom": 2.4, "centre_eV": -2.98, "lower_mark_eV": -7.0, "upper_mark_eV": -0.5}, "Sn 5s": {"electrons_per_atom": 1.4, "centre_eV": -7.68, "lower_mark_eV": -9.6, "upper_mark_eV": -2.3}, "Sn 5p": {"electrons_per_atom": 3.0, "centre_eV": -3.16, "lower_mark_eV": -6.4, "upper_mark_eV": -0.6}}, "states_at_the_fermi_level_per_eV_per_atom": 0.33, "mean_states_per_eV_per_atom_in_ranges_from_the_fermi_level": {"−1.5 to 0 eV": 0.44, "−0.3 to 0 eV": 0.38, "0 to 0.3 eV": 0.32, "0 to 1.5 eV": 0.29}, "shares_at_the_fermi_level_percent": {"In 5p": 38, "Ca 3d": 20, "Pt 5d": 12, "Sn 5p": 12, "In 5s": 6, "Sn 5s": 2, "the rest": 10}, "states_at_the_fermi_level_per_eV_per_atom_of_its_element": {"Ca 3d": 0.27, "Pt 5d": 0.16, "In 5s": 0.051, "In 5p": 0.34, "Sn 5s": 0.046, "Sn 5p": 0.31}}, "structure": {"cell": {"a": 10.645, "b": 4.44, "c": 7.666, "beta": 90.36}, "sites": [["Ca", "2a", 0, 0, 0], ["Ca", "2a", 0.1383, 0, 0.5001], ["Pt", "2a", 0.2817, 0, 0.9941], ["Pt", "2a", 0.8557, 0, 0.5029], ["In", "2a", 0.4246, 0, 0.2983], ["In", "2a", 0.4296, 0, 0.6973], ["In", "2a", 0.7123, 0, 0.2], ["Sn", "2a", 0.713, 0, 0.8001]], "relaxed_in": "r²SCAN", "starting_structure": "a calculated one from the Open Quantum Materials Database"}, "ground_state": {"method": "r²SCAN", "program": "our DFT code", "energy_above_hull_meV_per_atom": 0, "magnetic_order": "none"}, "notes_on_the_results": {"notes": ["Within 1.5 eV of the Fermi level the density of states, per eV and atom and averaged over about 0.1 eV, is highest (0.54) at −1.15 eV. Within 1.5 eV of the Fermi level it is lowest (0.23) at +0.85 eV."]}, "run_times": {"this_property": ["Our DFT code, r²SCAN single point with density of states, 2 runs (8 atoms, 405 k-points, 2,304-point k-mesh for the density of states): 66 to 98 s each on 16 vCPUs (AMD EPYC).", "Of these, the runs added for the analysis of the shells (methods run: r²SCAN) used 26 vCPU-minutes.", "Of these, the runs added for the analysis of the Fermi level (methods run: r²SCAN) used 18 vCPU-minutes.", "A calculation may also rest on runs that weren't added for it."]}}